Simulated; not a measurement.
{"formula": "Ta2Ga5", "space_group": "P4/mbm", "property": "Bader charges", "method": {"name": "r²SCAN, with Bader's analysis of the density", "program": "our DFT code", "known_error": "In our tests on over 100 crystals, our DFT code's and VASP's mean charges of an element differed by 0.01 e in the median, and by about 0.3 e at most, in perchlorates, where our DFT code's match a calculation with all the electrons."}, "notes": ["A Bader charge is not an oxidation state: in a salt it's usually smaller, and in an alloy it also counts how the atoms share the space.", "Our own script averages the atoms' charges, and gives any maximum of the density on a bond between two like atoms of a non-metal or metalloid to those atoms.", "Electrons between the atoms, as in an electride, count as an atom's unless the density has a maximum there.", "The values leave out spin–orbit coupling."], "structure": {"cell": {"a": 9.226, "c": 2.783}, "sites": [["Ta", "4g", 0.1807, 0.6807, 0], ["Ga", "2c", 0, 0.5, 0.5], ["Ga", "8j", 0.0599, 0.2084, 0.5]], "relaxed_in": "r²SCAN", "starting_structure": "a calculated one, made by putting other elements into a structure from the Materials Project or the Crystallography Open Database and relaxing it with the learned potential PET-OMat"}, "values": {"mean_charges_e": {"Ta": 0.72, "Ga": -0.29}, "mean_basin_volumes_Å3": {"Ta": 15.7, "Ga": 17.4}}, "ground_state": {"method": "r²SCAN", "program": "our DFT code", "energy_above_hull_meV_per_atom": 11, "magnetic_order": "none"}, "run_times": {"this_property": ["Our DFT code, r²SCAN single point with Bader charges (14 atoms, 360 k-points): 68 s on 4 vCPUs (AMD EPYC)."]}}